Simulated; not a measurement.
{"material": "amorphous SiO₂ on 3C-SiC", "family": "amorphous insulators on silicon, germanium and other cubic channels", "design": {"channel": "3C-SiC", "host": "Si", "guest": null, "share": 0.5, "nitrogen": 0}, "what": "band alignment of amorphous SiO₂ and 3C-SiC(001), as the mean of 10 stacks", "method": "A stack is periodic, with two abrupt interfaces on 3C-SiC(001), and has no native oxide, interlayer, hydrogen or fixed charge. Both of the channel's faces end in Si. The insulator has just enough extra anions to take the electrons of the faces' cut bonds. The insulator was melted and quenched between the faces by the learned potential PET-MAD, with every mass set to 25 u, under restraints that keep the channel whole, its back bonds free of anions, the anions apart and the film unpolarised. Then r²SCAN relaxed it for up to about eight steps at one k-point, with the channel's inner planes held, and lined up the two sides by the potentials at their atoms. The insulator's edges are medians over 6 cells of the glass alone, which PET-MAD quenched and r²SCAN relaxed. They are from PBE0 with 1/ε∞ of exact exchange, in one snapshot of PET-MAD's zero-point and 300 K vibrations. The channel's edges are HSE06's at r²SCAN's lattice, with the valence edge raised as spin–orbit coupling raises r²SCAN's. The code is our DFT code, but for the channel's lattice and spin–orbit shift and the glass's ε∞, which are VASP's. The optical permittivity is from r²SCAN in VASP.", "check_against_measurements": {"summary": "This method failed its check, against internal photoemission from one group on 12 channels and photoemission from seven groups on silicon. Between channels, a change in the insulator's conduction edge over the channel's valence edge was 0.68 eV off (root mean square), where 0.5 was allowed and predicting no change gives 0.70. A change of insulator was 0.69 eV off for electrons, against 0.64, and 0.87 for holes, against 0.92. Without silica, both were about twice as far off as predicting no change. Against internal photoemission, the conduction edges of insulators other than silica lay 0.5 eV too low on silicon, on average, and 0.5 eV too high on germanium. Barriers for holes were 0.7 eV too high on average, and Al₂O₃'s and HfO₂'s on silicon 0.9 to 2.3 eV too high. Nine of the alloy channels weren't compared, SiGe among them. The channel's gap, which the barrier for electrons subtracts, is unchecked, as are the density, the permittivity and the bonds.", "properties": {}}, "caveats": ["The potential feels no long-range field, and it sets where the ions near the interface end up, and so the interface's dipole. Melting eight pairs again in r²SCAN moved their mean barriers by up to 0.7 eV, and the standard errors leave that out.", "A stack has a gap if r²SCAN gives it over 0.3 eV at its one k-point. The others are averaged in, and the mean is unsound if they are the majority.", "By our own rule, a cell is partly crystallised if its cations' strongest Bragg peak is over half a perfect crystal's. Glassy ones have 0.15 to 0.4 of it, and some lie between.", "The hybrid's gaps of these glasses can miss those of real films by about 2 eV either way. Silica's is 9.9 eV against a measured 8.9 (Afanas'ev and Stesmans, 2000)."], "against_photoemission": "In this design's mean, the insulator's conduction edge over the channel's valence edge is 0.31 eV below one group's measured value, and the barrier for holes is 1.24 eV above what follows from that group's gap of the insulator.", "percent_of_stacks_with_a_gap": 100.0, "channel_gap_ev": 2.221, "values": {"electron_barrier_ev": 3.473, "hole_barrier_ev": 4.136, "insulator_gap_ev": 9.83, "density_g_cm3": 2.308, "optical_permittivity": 2.179}, "standard_errors_of_sampling": {"electron_barrier_ev": 0.261, "hole_barrier_ev": 0.249, "insulator_gap_ev": 0.192, "density_g_cm3": 0.033, "optical_permittivity": 0.02}, "standard_deviation_between_stacks_ev": 0.704, "with_the_glass_edges_from": {"r2scan": {"electron_barrier_ev": 2.27, "hole_barrier_ev": 1.648}, "hse06": {"electron_barrier_ev": 2.5, "hole_barrier_ev": 2.538}, "dielectric_dependent_pbe0_at_rest": {"electron_barrier_ev": 3.592, "hole_barrier_ev": 4.393}}, "partly_crystallised_but_counted_with_the_rest": {"stacks": "0 of 10", "cells_of_the_glass": "0 of 6"}, "definitions": "The barrier for holes is the channel's valence edge less the insulator's, and that for electrons is the insulator's conduction edge less the channel's. By our own rule, the glass's valence edge passes over one filled level for every 20 anions, which in oxides usually puts it 0.2 to 0.7 eV under the highest, and with nitrogen can put it further. Its conduction edge passes over up to as many empty levels that are spread over fewer than ten atoms.", "run_times": ["r²SCAN and HSE06 on the channel's crystal in our DFT code (8 atoms): 9 s on 16 vCPUs (AMD EPYC).", "melt, quench and vibrations of the glass with PET-MAD, 6 runs (117 atoms): 2,438 to 2,602 s each on 4 vCPUs (AMD EPYC).", "r²SCAN relaxation of the glass in our DFT code, 6 runs (117 atoms): 114 to 294 s each on 16 vCPUs (AMD EPYC, Intel Xeon).", "levels of the glass in our DFT code, once with HSE06 and twice with dielectric-dependent PBE0, 6 runs (117 atoms): 205 to 374 s each on 16 vCPUs (AMD EPYC, Intel Xeon).", "melt and quench of the insulator on the channel with PET-MAD, 10 runs (243 atoms): 647 to 1,453 s each on 16 vCPUs (AMD EPYC, Intel Xeon).", "r²SCAN relaxation of the stack in our DFT code, 10 runs (243 atoms): 64 to 118 s each on 16 vCPUs (AMD EPYC, Intel Xeon)."]}